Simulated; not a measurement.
{"formula": "CaAuSb", "space_group": "P6_3/mmc", "property": "barrier to an atom's migration", "of": {"atom": "Au", "mechanism": "interstitial", "path": "the easiest"}, "method": {"name": "a search for hops in the learned potential PET-MAD, which gave no path to be calculated in r²SCAN", "program": "UPET 0.3.1 and ASE 3.30", "known_error": "For self-interstitials in our tests, plain r²SCAN was within 0.06 eV of the measured barrier in four pure metals, and 0.8 eV above it in platinum."}, "notes": ["Within one search, any second potential only recalculates the energies, with no atom moved, and its figures aren't given here.", "The values leave out spin–orbit coupling.", "The remaining notes are on the crystal's structure and ground state.", "A real form can lie above another if it is made at high pressure or temperature. DFT can also misrank two forms, as r²SCAN puts rutile above anatase, and hcp Co above bcc."], "caution": "The crystal's structure or ground state is in some doubt; see the notes after the results.", "values": {"barrier_eV": null}, "structure": {"cell": {"a": 4.651, "c": 8.211}, "sites": [["Ca", "2a", 0, 0, 0], ["Au", "2c", "1/3", "2/3", 0.25], ["Sb", "2d", "1/3", "2/3", 0.75]], "relaxed_in": "r²SCAN", "starting_structure": "a measured one from the Crystallography Open Database"}, "ground_state": {"method": "r²SCAN", "program": "dft", "energy_above_hull_meV_per_atom": 6, "magnetic_order": "none"}, "notes_on_the_results": {"notes": ["No barrier is given, since the perfect crystal is unstable in the learned potential PET-MAD: relaxed from small random shifts, its atoms end up to 0.2 Å from their sites, and its energy falls by 9 meV per atom, which is too far for the search to follow hops between those sites. That rests on structures that the potential relaxed and DFT didn't.", "The remaining notes are on the crystal's structure and ground state.", "Its volume ends 7% larger than in the measured structure from which it began, which is beyond the usual error.", "The crystal lies 6 meV per atom above another structure of this formula, one from OQMD in space group P6_3mc."]}, "run_times": {"this_property": ["The learned potential PET-MAD, relaxations and nudged elastic bands for an interstitial's hops, unfinished (55 atoms): 17 s on 16 vCPUs (AMD EPYC)."]}}